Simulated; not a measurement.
{"formula": "Ru2TaIn", "space_group": "P4/mmm", "property": "Bader charges", "method": {"name": "r²SCAN, with Bader's analysis of the density", "program": "our DFT code", "known_error": "In our tests on over 100 crystals, our DFT code's and VASP's mean charges of an element differed by 0.01 e in the median, and by about 0.3 e at most, in perchlorates, where our DFT code's match a calculation with all the electrons."}, "notes": ["A Bader charge is not an oxidation state: in a salt it's usually smaller, and in an alloy it also counts how the atoms share the space.", "Our own script averages the atoms' charges, and gives any maximum of the density on a bond between two like atoms of a non-metal or metalloid to those atoms.", "Electrons between the atoms, as in an electride, count as an atom's unless the density has a maximum there.", "The values leave out spin–orbit coupling."], "values": {"mean_charges_e": {"Ru": -0.93, "Ta": 1.34, "In": 0.51}, "mean_basin_volumes_Å3": {"Ru": 17.9, "Ta": 13.5, "In": 14.3}}, "structure": {"cell": {"a": 4.432, "c": 3.233}, "sites": [["Ru", "2e", 0, 0.5, 0.5], ["Ta", "1a", 0, 0, 0], ["In", "1c", 0.5, 0.5, 0]], "relaxed_in": "r²SCAN", "starting_structure": "a calculated one from the Open Quantum Materials Database"}, "ground_state": {"method": "r²SCAN", "program": "our DFT code", "energy_above_hull_meV_per_atom": 93, "magnetic_order": "none"}, "notes_on_the_results": {"notes": ["The remaining notes are on the crystal's structure and ground state.", "The crystal lies 93 meV per atom above another structure of this formula, one from the Materials Project in space group Fm-3m."]}, "run_times": {"this_property": ["Our DFT code, r²SCAN single point with Bader charges (4 atoms, 3,328 k-points): 34 s on 4 vCPUs (Intel Xeon)."]}}